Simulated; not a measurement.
{"formula": "CsRb2PuCl5", "space_group": "Immm", "property": "electric field gradients and quadrupole couplings", "method": {"name": "r²SCAN+U (U = 1 eV on Pu)", "program": "dft", "known_error": "In our tests on 74 crystals, none a known magnet or with a U, 83 quadrupole couplings lay typically 10% from the measured ones, but small ones can be far off, and in four salts with nearly degenerate d orbitals Fe's Mössbauer splittings were mostly 1.6 to 3 times too large."}, "notes": ["The gradients are for atoms at rest. Vzz is the tensor's principal value of largest size. A coupling is the size of eQVzz/h, for the isotope's tabulated quadrupole moment Q (Stone, IAEA, INDC(NDS)-0833, 2021). A site's number counts its element's sites in the structure's order.", "Spin–orbit coupling is left out, which can move the gradients at and beside Pu. In our tests it moved some heavy elements' by next to nothing, and Bi's in Bi₂Se₃ by over half.", "The gradients are those of the magnetic state, whose order, uneven filling of the orbitals or slight distortion can give a site a gradient or an asymmetry that the structure's symmetry forbids. Where it makes a site's atoms differ, the largest is given. An NQR line leaves out the hyperfine field of that order, which would split it.", "The remaining notes are on the crystal's structure and ground state.", "In our tests, r²SCAN+U put plutonium's dihalides, Pu₂Cl₅ and Pu₂Br₅ 40 to 110 meV per atom below mixtures of the metal and the trihalide. That is doubtful, since a study of the phase diagram of Pu and PuCl₃ found no lower chloride (Los Alamos report LADC-5728).", "The ground state's moments on plutonium are the spins alone, without the orbital moments that spin–orbit coupling brings. The real moments on plutonium, and their order, may be quite different, and in many such metals they vanish.", "r²SCAN+U can choose the wrong magnetic order, or give one to a crystal that really has none."], "caution": "The crystal's structure or ground state is in some doubt; see the notes after the results.", "structure": {"cell": {"a": 5.502, "b": 7.773, "c": 15.904}, "sites": [["Cs", "2a", 0, 0, 0], ["Rb", "4j", 0.5, 0, 0.2939], ["Pu", "2c", 0.5, 0.5, 0], ["Cl", "2d", 0.5, 0, 0.5], ["Cl", "8l", 0, 0.2482, 0.3677]], "relaxed_in": "r²SCAN+U (U = 1 eV on Pu)", "starting_structure": "a calculated one from the Alexandria database"}, "values": {"sites": {"Cs": {"Vzz_1e21_V_per_m2": 3.17, "asymmetry": 0.7, "isotope": "133Cs", "quadrupole_coupling_size_MHz": 0.263, "highest_NQR_line_MHz": 0.053}, "Rb": {"Vzz_1e21_V_per_m2": -3.09, "asymmetry": 0.2, "isotope": "87Rb", "quadrupole_coupling_size_MHz": 9.96, "highest_NQR_line_MHz": 5.01}, "Pu": {"Vzz_1e21_V_per_m2": null}, "Cl1": {"Vzz_1e21_V_per_m2": -0.95, "asymmetry": 0.38, "Vzz_axis": "along c", "isotope": "35Cl", "quadrupole_coupling_size_MHz": 1.88, "highest_NQR_line_MHz": 0.96}, "Cl2": {"Vzz_1e21_V_per_m2": -1.39, "asymmetry": 0.48, "Vzz_axis": "at 73° to its shortest bond (to Pu)", "isotope": "35Cl", "quadrupole_coupling_size_MHz": 2.75, "highest_NQR_line_MHz": 1.43}}}, "ground_state": {"method": "r²SCAN+U", "program": "dft", "energy_above_hull_meV_per_atom": 34, "magnetic_order": "ferromagnetic", "kind_of_order_is_decided_in_this_method": false}, "notes_on_the_results": {"notes": ["In 10²¹ V/m², Vzz comes out as −20.0 (asymmetry 0.36) at Pu. That isn't given as a value, since the f shell may be partly filled, and this calculation can't be relied on for which of its orbitals are filled.", "By Löwdin's projections, Cl1's p orbital along the axis of Vzz holds 1.86 electrons, and the two across it 1.80 each on average; Cl2's p orbital along the axis of Vzz holds 1.88 electrons, and the two across it 1.87 each on average. These counts move charge from anions to cations, so they compare only between sites with like neighbours, and to about 0.03 electron. In our tests an imbalance of under 0.2 electron followed the gradient poorly.", "The remaining notes are on the crystal's structure and ground state.", "The lowest calculated mixture of competing phases rests on the fitted energy of Pu, with which that metal's compounds can be off by 1 eV for each of its atoms. Alloys and other metal-rich compounds of Pu are left out in r²SCAN+U, and one of them might lower the mixture.", "The magnetic order is undecided, since the lowest states are too close to rank with confidence.", "The electrons with a U may settle in several states, and this is the lowest that a search found in this cell."]}, "run_times": {"this_property": ["r²SCAN+U single point with electric field gradients, 2 runs (9 atoms, spin-polarised): 2.0 min (1,280 k-points) and 2.8 min (512 k-points) on 16 vCPUs (Intel Xeon).", "r²SCAN+U single point (9 atoms, 480 k-points, spin-polarised): 2.0 min on 16 vCPUs (Intel Xeon).", "Together these used 1.8 vCPU-hours."]}}